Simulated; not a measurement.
{"formula": "Au2Zn2Sn", "space_group": "P4/mbm", "property": "Bader charges", "method": {"name": "r²SCAN, with Bader's analysis of the density", "program": "our DFT code", "known_error": "In our tests on over 100 crystals, our DFT code's and VASP's mean charges of an element differed by 0.01 e in the median, and by about 0.3 e at most, in perchlorates, where our DFT code's match a calculation with all the electrons."}, "notes": ["A Bader charge is not an oxidation state: in a salt it's usually smaller, and in an alloy it also counts how the atoms share the space.", "Our own script averages the atoms' charges, and gives any maximum of the density on a bond between two like atoms of a non-metal or metalloid to those atoms.", "Electrons between the atoms, as in an electride, count as an atom's unless the density has a maximum there.", "The values leave out spin–orbit coupling."], "values": {"mean_charges_e": {"Au": -0.74, "Zn": 0.51, "Sn": 0.44}, "mean_basin_volumes_Å3": {"Au": 21.8, "Zn": 12.8, "Sn": 21.2}}, "structure": {"cell": {"a": 7.878, "c": 2.916}, "sites": [["Au", "4g", 0.1699, 0.6699, 0], ["Zn", "4h", 0.3745, 0.8745, 0.5], ["Sn", "2a", 0, 0, 0]], "relaxed_in": "r²SCAN", "starting_structure": "a calculated one from the Alexandria database"}, "ground_state": {"method": "r²SCAN", "program": "our DFT code", "energy_above_hull_meV_per_atom": 81, "magnetic_order": "none"}, "run_times": {"this_property": ["Our DFT code, r²SCAN single point with Bader charges (10 atoms, 500 k-points): 38 s on 4 vCPUs (Intel Xeon)."]}}